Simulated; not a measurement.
{"formula": "Ba2BN2Cl", "space_group": "I4_132", "property": "orbital make-up of the electronic states", "method": {"name": "r²SCAN, with Löwdin's projections of the states", "program": "our DFT code", "known_error": "In our tests on 61 crystals, our DFT code and VASP agreed within 0.05 eV on a centre and 1 point on a share nine times in ten, but another choice of orbitals often changes a share by 10 to 60% of itself, and typically moves a centre by 0.1 eV, or by 0.3 for an early metal's d and 0.7 for a metal's p."}, "notes": ["Our DFT code projects the states on free atoms' orbitals, made orthogonal by Löwdin's method, and our own script averages over energy, so counts and shares are approximate.", "A shell's centre is the mean energy of the middle 80% of its filled states, over all its element's atoms, and its marks are the means around their 10% and 90% points. Its count includes its share of the bonds, so a formally empty shell has one too.", "What a shell has below the lowest energy that is counted, as in the 2s bands of N, O and F, is left out, so its count can be short.", "Energies are from the valence-band top, and states are counted down to −12 eV, or −17 for Ba 5p. A shell may have gaps between its marks, so its centre is a mean and needn't be a level. Weight in a distant band can pull a mark far out, and the centre too.", "The shares of the highest filled and the lowest empty state are means over any states that are degenerate with them. Those within 0.3 eV can differ, since a flatter band nearby can outweigh that state.", "The rest of the states lies in shells that aren't named, such as most elements' outer s, or in no orbital, as between the atoms. At the lowest empty state it is so large that the named shells are a poor description. Most metals' empty p shells aren't projected on, so their neighbours' counts and shares take in part of that weight.", "The empty d shell of Ba is projected on for the shares, and not for the counts.", "The d shell of Ba is wide enough to take in part of the neighbours' states, so its weight in the filled states can be too high.", "These states are calculated without spin–orbit coupling, which would split Ba 5p.", "The remaining notes are on the crystal's structure and ground state.", "A real form can lie above another if it is made at high pressure or temperature. DFT can also misrank two forms, as r²SCAN puts rutile above anatase, and hcp Co above bcc.", "The gap in r²SCAN is typically 20 to 30% too narrow, by our tests."], "values": {"filled_shells": {"Ba 5p": {"electrons_per_atom": 6.0, "centre_eV": -11.86, "lower_mark_eV": -12.5, "upper_mark_eV": -11.1}, "B 2p": {"electrons_per_atom": 1.6, "centre_eV": -2.71, "lower_mark_eV": -5.2, "upper_mark_eV": -2.2}, "N 2p": {"electrons_per_atom": 4.5, "centre_eV": -1.93, "lower_mark_eV": -3.7, "upper_mark_eV": -0.2}, "Cl 3p": {"electrons_per_atom": 5.8, "centre_eV": -2.99, "lower_mark_eV": -3.6, "upper_mark_eV": -2.3}}, "shares_within_0.3_eV_of_the_valence_band_top_percent": {"N 2p": 87, "Ba 5d": 8, "Cl 3p": 1, "the rest": 4}, "shares_within_0.3_eV_of_the_conduction_band_bottom_percent": {"Ba 5d": 67, "N 2p": 7, "B 2p": 5, "Cl 3p": 1, "the rest": 20}, "shares_of_the_highest_filled_state_percent": {"N 2p": 89, "Ba 5d": 6, "Cl 3p": 1, "the rest": 4}, "shares_of_the_lowest_empty_state_percent": {"Ba 5d": 23, "N 2p": 3, "B 2p": 1, "Cl 3p": 1, "the rest": 72}}, "structure": {"cell": {"a": 14.743}, "sites": [["Ba", "8b", 0.875, 0.875, 0.875], ["Ba", "16e", 0.0312, 0.0312, 0.0312], ["Ba", "24f", 0.4089, 0, 0.25], ["B", "24h", 0.125, 0.4144, 0.8356], ["N", "48i", 0.0423, 0.4399, 0.8631], ["Cl", "24h", 0.125, 0.2337, 0.0163]], "relaxed_in": "r²SCAN", "starting_structure": "a calculated one from the Materials Project"}, "ground_state": {"method": "r²SCAN", "program": "our DFT code", "energy_above_hull_meV_per_atom": 10, "magnetic_order": "none"}, "notes_on_the_results": {"notes": ["The highest energy at which Ba 5p holds most of the states is −11.25 eV, and the next band begins 7.25 eV above that.", "The remaining notes are on the crystal's structure and ground state.", "The crystal lies 10 meV per atom above another structure of this formula, one from OQMD in space group R-3m."]}, "run_times": {"this_property": ["Our DFT code, r²SCAN single point with density of states, 2 runs (72 atoms, 3×3×3 k-mesh, 6×6×6 k-mesh for the density of states): 6.2 to 15 min each on 16 vCPUs.", "Of these, the runs added for the analysis of the shells (methods run: r²SCAN) used 99 vCPU-minutes.", "Of these, the runs added for the analysis of the band edges (methods run: r²SCAN) used 4.0 vCPU-hours.", "A calculation may also rest on runs that weren't added for it."]}}